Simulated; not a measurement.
{"formula": "ScRh6SiP3", "space_group": "P-6", "property": "Bader charges", "method": {"name": "r²SCAN, with Bader's analysis of the density", "program": "our DFT code", "known_error": "In our tests on over 100 crystals, our DFT code's and VASP's mean charges of an element differed by 0.01 e in the median, and by about 0.3 e at most, in perchlorates, where our DFT code's match a calculation with all the electrons."}, "notes": ["Sites are numbered by element in the order of the structure's list, and are given only where an element's atoms differ by 0.05 e or more.", "A Bader charge is not an oxidation state: in a salt it's usually smaller, and in an alloy it also counts how the atoms share the space.", "Our own script averages the atoms' charges, and gives any maximum of the density on a bond between two like atoms of a non-metal or metalloid to those atoms.", "Electrons between the atoms, as in an electride, count as an atom's unless the density has a maximum there."], "values": {"mean_charges_e": {"Sc": 1.71, "Rh": -0.32, "Si": 0.78, "P": -0.18}, "charges_of_unlike_sites_e": {"Rh1": -0.17, "Rh2": -0.47}, "mean_basin_volumes_Å3": {"Sc": 10.6, "Rh": 15.4, "Si": 9.7, "P": 13.9}}, "structure": {"cell": {"a": 6.978, "c": 3.659}, "sites": [["Sc", "1a", 0, 0, 0], ["Rh", "3j", 0.4996, 0.0713, 0], ["Rh", "3k", 0.1745, 0.7853, 0.5], ["Si", "1c", "1/3", "2/3", 0], ["P", "3k", 0.3678, 0.1726, 0.5]], "relaxed_in": "r²SCAN", "starting_structure": "a calculated one, made by putting other elements into a structure from the Materials Project or the Crystallography Open Database and relaxing it with the learned potential PET-OMat"}, "ground_state": {"method": "r²SCAN", "program": "our DFT code", "energy_above_hull_meV_per_atom": 5, "magnetic_order": "none"}, "run_times": {"this_property": ["Our DFT code, r²SCAN single point with Bader charges (11 atoms, 686 k-points): 65 s on 4 vCPUs (AMD EPYC)."]}}